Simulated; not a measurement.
{"formula": "BeGeAsP", "space_group": "I2_12_12_1", "property": "Seebeck coefficient against doping and temperature", "of": {"carriers": "holes"}, "method": {"name": "Boltzmann equation at a constant relaxation time, on HSE06's bands with spin–orbit coupling, as our own script fitted them to its levels and r²SCAN's", "program": "The DFT code and BoltzTraP2 26.3.1", "known_error": "In our tests on 16 doped crystals with gaps under 1 eV in r²SCAN, it missed 66 measured coefficients by 20 μV/K in the median, and nine in ten by under 70."}, "notes": ["Each mass is that of one parabolic band with as many holes and the same conductivity or Seebeck coefficient.", "The values without an axis are for grains of all orientations side by side.", "While one sign of carrier conducts, the coefficient depends on how the relaxation time changes with energy, and not on its length. The second set of values has scattering in proportion to the density of states, which in doped crystals missed measurements by more, nearly always falling short, and sometimes had the wrong sign.", "Doping only moves the Fermi level in the static crystal's bands, which is crude at 10²¹ per cm³. Phonon drag and polarons are left out, and whether the crystal can be so doped or so heated isn't calculated."], "values": {"net_doping_per_cm3": [1e+18, 1e+19, 1e+20, 1e+21], "seebeck_coefficient_microvolt_per_K": {"300 K": [414, 238, 106, 36], "600 K": [554, 360, 188, 71], "900 K": [629, 433, 247, 101]}, "seebeck_coefficient_with_scattering_by_density_of_states_microvolt_per_K": {"300 K": [296, 131, 51, 19], "600 K": [437, 249, 108, 37], "900 K": [521, 327, 159, 56]}, "seebeck_coefficient_by_axis_microvolt_per_K": {"a": {"300 K": [416, 239, 106, 36], "600 K": [554, 360, 187, 71], "900 K": [628, 432, 246, 101]}, "b": {"300 K": [408, 234, 107, 36], "600 K": [552, 358, 188, 70], "900 K": [628, 431, 246, 101]}, "c": {"300 K": [418, 240, 107, 37], "600 K": [556, 362, 190, 71], "900 K": [632, 435, 249, 102]}}, "conductivity_over_relaxation_time_1e18_per_ohm_m_s": {"300 K": [0.074, 0.72, 6.8, 64], "600 K": [0.069, 0.68, 6.6, 63], "900 K": [0.066, 0.66, 6.5, 62]}, "conductivity_over_relaxation_time_by_axis_1e18_per_ohm_m_s": {"a": {"300 K": [0.077, 0.74, 7.1, 65], "600 K": [0.071, 0.71, 6.9, 64], "900 K": [0.069, 0.68, 6.7, 64]}, "b": {"300 K": [0.081, 0.76, 7.1, 65], "600 K": [0.072, 0.72, 7.0, 65], "900 K": [0.069, 0.69, 6.8, 64]}, "c": {"300 K": [0.066, 0.65, 6.2, 60], "600 K": [0.063, 0.62, 6.1, 59], "900 K": [0.061, 0.61, 6.0, 59]}}, "undoped_seebeck_coefficient_microvolt_per_K": {"600 K": 75, "900 K": 69}, "undoped_seebeck_coefficient_with_scattering_by_density_of_states_microvolt_per_K": {"600 K": 187, "900 K": 89}, "undoped_seebeck_coefficient_by_axis_microvolt_per_K": {"a": {"600 K": -56, "900 K": -11}, "b": {"600 K": 54, "900 K": 46}, "c": {"600 K": 294, "900 K": 210}}, "undoped_conductivity_over_relaxation_time_1e18_per_ohm_m_s": {"600 K": 1.1e-05, "900 K": 0.0018}, "undoped_conductivity_over_relaxation_time_by_axis_1e18_per_ohm_m_s": {"a": {"600 K": 1.3e-05, "900 K": 0.002}, "b": {"600 K": 1.2e-05, "900 K": 0.0019}, "c": {"600 K": 8.9e-06, "900 K": 0.0014}}, "undoped_carriers_of_each_sign_per_cm3": {"600 K": 86000000000000.0, "900 K": 1.4e+16}, "fermi_level_below_the_valence_band_top_eV": {"300 K": [-0.04, 0.02, 0.13, 0.4], "600 K": [-0.17, -0.05, 0.1, 0.39], "900 K": [-0.32, -0.14, 0.06, 0.37]}, "conductivity_mass_in_electron_masses": {"300 K": [0.38, 0.39, 0.41, 0.44], "600 K": [0.41, 0.41, 0.42, 0.45], "900 K": [0.43, 0.43, 0.43, 0.45]}, "seebeck_mass_in_electron_masses": {"300 K": [0.54, 0.61, 0.84, 1.2], "600 K": [0.8, 0.82, 0.93, 1.2], "900 K": [0.96, 0.96, 1.0, 1.2]}, "highest_power_factor_over_relaxation_time_1e10_W_per_m_K2_s": {"300 K": 9.3, "600 K": 33, "900 K": 64}, "doping_at_that_power_factor_per_cm3": {"300 K": 6e+20, "600 K": 6e+20, "900 K": 9e+20}, "seebeck_coefficient_at_that_power_factor_microvolt_per_K": {"300 K": 51, "600 K": 90, "900 K": 109}, "with_a_coefficient_of_at_least_100_microvolt_per_K": {"highest_power_factor_over_relaxation_time_1e10_W_per_m_K2_s": {"300 K": 7.8, "600 K": 32}, "doping_at_that_power_factor_per_cm3": {"300 K": 1e+20, "600 K": 5e+20}, "seebeck_coefficient_at_that_power_factor_microvolt_per_K": {"300 K": 102, "600 K": 100}}, "gap_of_these_bands_eV": 1.32}, "structure": {"cell": {"a": 5.284, "b": 5.297, "c": 10.628}, "sites": [["Be", "4c", 0, 0.25, 0.1184], ["Ge", "4c", 0, 0.25, 0.6221], ["As", "4a", 0.2182, 0, 0.25], ["P", "4b", 0.25, 0.4777, 0]], "relaxed_in": "r²SCAN", "starting_structure": "a calculated one from the Open Quantum Materials Database"}, "ground_state": {"method": "r²SCAN", "program": "dft", "energy_above_hull_meV_per_atom": 8, "magnetic_order": "none"}, "notes_on_the_results": {"notes": ["The bands are r²SCAN's, corrected by a fit to HSE06's own levels at 59 k-points. Near the edges the fit misses a point that is left out of it by about 5 meV, on average.", "The bands have a gap of 1.32 eV, against a gap of 0.91 eV in r²SCAN with spin–orbit coupling.", "Within 0.3 eV of their top, the valence bands have maxima at Γ (one valley), at Γ (one valley, 0.06 eV lower) and at Γ (one valley, 0.27 eV lower).", "The sums count the calculated bands' states within 1.2 eV of the band edges, with BoltzTraP2's limit on the Fermi function's argument (fd._FD_XMAX) set to 60. For the second set, our script finds the mean squared velocity at each energy in bins of 0.005 meV, on up to eight randomly shifted k-meshes.", "BoltzTraP2 interpolated the bands from 480 k-points that symmetry leaves distinct, and misses further points near the edges by about 1 meV. As a check, the sums were repeated with those further points in the interpolation, with other random shifts. That changes the given tables of Seebeck coefficients and conductivities by 1% or less, with a coefficient's size taken as at least 86 μV/K and at most 500.", "The undoped values hang on the gap, and the coefficient above all on the assumption that electrons and holes have the same relaxation time. At 600 and 900 K they hold only for a perfect crystal, since a real one's defects can outnumber so few carriers. At 300 K so few carriers cross the gap that they aren't given.", "The highest power factor is sought among the dopings of 10¹⁷ to 10²¹ per cm³ that give the coefficient the carriers' own sign, and leave the Fermi level within 0.5 eV of the gap. At 300 and 600 K its coefficient is under 100 μV/K in size, so the carriers' own conduction of heat would leave a poor thermoelectric.", "The remaining notes are on the crystal's structure and ground state.", "At its size, the gap in r²SCAN is typically 20 to 40% too narrow, by our tests, and can be under half the real one."]}, "run_times": {"this_property": ["r²SCAN+SOC single point with band energies, 7 runs (8 atoms, 128 k-points): from 12 s (bands at 11 k-points) to 38 s (bands at 48 k-points) on 16 vCPUs, summing to 2.9 min.", "Gaussian-process model of a hybrid's correction to the bands, 3 runs: 2 s each on 4 vCPUs (Intel Xeon), summing to 6 s.", "HSE06+SOC single point with band energies, 2 runs (8 atoms, 32 k-points, light settings): 1.8 min (bands at 20 k-points) and 2.9 min (bands at 28 k-points) on 16 vCPUs (AMD EPYC).", "BoltzTraP2, band interpolation and Boltzmann transport, 2 runs (8 atoms, 16 bands): 65 s (516 irreducible k-points) and 66 s (480 irreducible k-points) on 4 vCPUs (AMD EPYC).", "BoltzTraP2, band interpolation and search for valleys (8 atoms, 16 bands, 480 irreducible k-points): 24 s on 4 vCPUs (Intel Xeon).", "Together these used 2.2 vCPU-hours."]}}